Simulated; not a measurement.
{"formula": "YTeO3(NO3)", "space_group": "Cmce", "property": "Bader charges", "method": {"name": "r²SCAN+rVV10, with Bader's analysis of the density", "program": "our DFT code", "known_error": "In our tests on over 100 crystals, our DFT code's and VASP's mean charges of an element differed by 0.01 e in the median, and by about 0.3 e at most, in perchlorates, where our DFT code's match a calculation with all the electrons."}, "notes": ["Sites are numbered by element in the order of the structure's list, and are given only where an element's atoms differ by 0.05 e or more.", "A Bader charge is not an oxidation state: in a salt it's usually smaller, and in an alloy it also counts how the atoms share the space.", "Our own script averages the atoms' charges, and gives any maximum of the density on a bond between two like atoms of a non-metal or metalloid to those atoms.", "The values leave out spin–orbit coupling.", "The remaining notes are on the crystal's structure and ground state.", "The gap in r²SCAN+rVV10 is typically 20 to 30% too narrow, by our tests."], "structure": {"cell": {"a": 7.671, "b": 15.312, "c": 8.726}, "sites": [["Y", "8f", 0, 0.227, 0.0066], ["N", "8f", 0, 0.1015, 0.2616], ["Te", "8e", 0.25, 0.3952, 0.25], ["O", "8f", 0, 0.053, 0.3714], ["O", "8f", 0, 0.0761, 0.1249], ["O", "8f", 0, 0.1335, 0.8044], ["O", "8f", 0, 0.1859, 0.2783], ["O", "16g", 0.219, 0.1817, 0.5819]], "relaxed_in": "r²SCAN+rVV10", "starting_structure": "a calculated one from the Open Quantum Materials Database"}, "values": {"mean_charges_e": {"Y": 2.32, "N": 0.88, "Te": 2.45, "O": -0.94}, "charges_of_unlike_sites_e": {"O1": -0.47, "O2": -0.57, "O3": -1.31, "O4": -0.71, "O5": -1.3}, "mean_basin_volumes_Å3": {"Y": 12.3, "N": 6.3, "Te": 19.7, "O": 14.9}}, "ground_state": {"method": "r²SCAN+rVV10", "program": "our DFT code", "energy_above_hull_meV_per_atom": 20, "magnetic_order": "none"}, "run_times": {"this_property": ["Our DFT code, r²SCAN+rVV10 single point with Bader charges (36 atoms, 90 k-points): 20 s on 16 vCPUs (AMD EPYC)."]}}